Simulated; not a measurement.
{"formula": "Ca4Ti3SnSi4O20", "space_group": "P-1", "property": "band gap", "method": {"name": "HSE06, without phonons or spin–orbit coupling, but for the values that name the coupling", "program": "dft"}, "notes": ["Whether the gap is direct is left open, since the calculated cell is nearly 2 copies of a smaller one, whose bands it folds together.", "The change that spin–orbit coupling makes to the gap is from HSE06 made self-consistent with it."], "structure": {"cell": {"a": 5.46, "b": 5.493, "c": 13.005, "alpha": 92.21, "beta": 92.6, "gamma": 105.9}, "sites": [["Ca", "2i", 0.0366, 0.7052, 0.3649], ["Ca", "2i", 0.4607, 0.8037, 0.1268], ["Ti", "1a", 0, 0, 0], ["Ti", "2i", 0.247, 0.2538, 0.2472], ["Sn", "1h", 0.5, 0.5, 0.5], ["Si", "2i", 0.1955, 0.5544, 0.8776], ["Si", "2i", 0.3055, 0.9402, 0.6282], ["O", "2i", 0.0811, 0.5077, 0.1875], ["O", "2i", 0.0941, 0.9534, 0.712], ["O", "2i", 0.1953, 0.055, 0.1243], ["O", "2i", 0.2078, 0.33, 0.9547], ["O", "2i", 0.2369, 0.6677, 0.5626], ["O", "2i", 0.2544, 0.8259, 0.9439], ["O", "2i", 0.2846, 0.1578, 0.549], ["O", "2i", 0.291, 0.4467, 0.3695], ["O", "2i", 0.414, 0.546, 0.7965], ["O", "2i", 0.415, 1.0003, 0.3092]], "relaxed_in": "r²SCAN", "starting_structure": "a calculated one from the Materials Project"}, "values": {"band_gap_eV": 4.95, "gap_type": null, "least_direct_gap_eV": null, "band_gap_with_spin_orbit_eV": 4.95}, "ground_state": {"method": "r²SCAN", "program": "dft", "energy_above_hull_meV_per_atom": 1, "band_gap_eV": 3.64, "band_gap_with_spin_orbit_eV": 3.64, "magnetic_order": "none"}, "notes_on_the_results": {"on_the_method": {"known_error": "In our tests on 35 oxides of early transition metals to which it gave over 4 eV, HSE06's gap was always wider than the measured one, mostly an edge of absorption, by 1.0 eV on average."}}, "run_times": {"this_property": ["HSE06 single point with band energies, 2 runs (32 atoms): 23 s (12 k-points, bands at 2 k-points) and 38 s (18 k-points, bands at 10 k-points) on 16 vCPUs (AMD EPYC).", "HSE06+SOC single point with band energies (32 atoms, 12 k-points, bands at 2 k-points): 1.8 min on 32 vCPUs (AMD EPYC).", "Together these used 74 vCPU-minutes."]}}